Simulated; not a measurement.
{"material": "amorphous SiO₂/largely crystalline HfO₂ with an oxide layer of 75% Eu and 25% Pr", "family": "dipole layers between amorphous silica and largely crystalline hafnia", "design": {"dopant": "Eu", "codopant": "Pr", "share": 25}, "added_cations_1e14_per_cm2": {"Eu": 5.44, "Pr": 1.81}, "method": "Learned potentials made this structure. NEP89 quenched the two films, and PET-MAD relaxed them, and then, with every mass set to 25 u, melted the middle of the stack at 5000 K, held it at 3200 K for 4.5 ps, cooled it to 1400 K in 9 ps and then to 100 K, and relaxed it. r²SCAN in VASP at 420 eV (PAW, Γ point, dipole correction) then relaxed it for up to 12 steps, towards 0.12 eV/Å. Atoms tagged 0 stayed where the potentials put them, and those tagged 2 moved as one body. A threshold shift is the vacuum step of a blank, which is the same stack with a layer of HfO₂, less this stack's. The learned potential is poor for open 4f shells, so it melted Y in place of Eu, and only the DFT relaxation tells the two apart. There Eu is trivalent, with its 4f electrons held in the core, so their levels are left out of the gap. The learned potential is poor for open 4f shells, so it melted La in place of Pr, and only the DFT relaxation tells the two apart. There Pr is trivalent, with its 4f electrons held in the core, so their levels are left out of the gap. Our DFT code has no PAW file of Eu, Gd or Yb with 4f in the core, so VASP calculated these cells. The undoped ones are our DFT code's.", "check_against_measurements": "This method missed its check: for six elements, differences between mean shifts were 0.32 V off, where 0.25 was allowed and predicting no change gives 0.44. That supports a large change's direction, and not its size. The other quantities are unchecked. No measured shift was compared for Eu. No measured shift was compared for Pr.", "limits": "There is no silicon channel, gate metal or fixed charge, and the layer was put at the interface by hand. The potentials have no explicit long-range electrostatics. PET-MAD's energies favour large dipoles more than r²SCAN's do, so it probably exaggerates differences between layers. The slab's free faces can set its gap. The melt's height is fixed by an assumed volume for each oxide, which the added thickness mostly repeats.", "note": "This is one small glass. Its step scatters from glass to glass by 0.6 to 1.2 V, depending on the layer, so only the mean of many is a prediction. A state's shares are of its weight inside VASP's PAW spheres, and another division would give other shares.", "caution": "Some of these results are doubtful; see the notes after them.", "zero_of_the_shifts": "The blank only adds HfO₂ to HfO₂, which should shift nothing, yet its vacuum step lies 0.26 ± 0.05 V from that of the stack with no layer, for an unknown cause. So the zero of these shifts is unsure by about that much, and those from the blank were mostly more negative than the measured ones.", "threshold_shift_of_all_cells_V": {"mean": -0.383, "standard_error": 0.066, "cells": 128, "mean_from_the_stack_with_no_layer": -0.118}, "r2SCAN": {"vacuum_step_hafnia_less_silica_eV": -1.9, "slab_gap_eV": 4.276, "highest_filled_state_shares": {"O": 0.98, "Si": 0.01, "Hf": 0.0, "Eu": 0.0, "Pr": 0.02}, "lowest_empty_state_shares": {"O": 0.15, "Si": 0.0, "Hf": 0.85, "Eu": 0.0, "Pr": 0.0}, "threshold_shift_V": -0.485, "largest_force_left_eV_per_angstrom": 0.894, "dopants": {"Eu": {"effective_coordination_number": 6.03, "oxygen_bond_angstrom": 2.349, "share_of_its_oxygens_on_Si": 0.35, "share_of_its_oxygens_on_Hf": 0.74}, "Pr": {"effective_coordination_number": 5.16, "oxygen_bond_angstrom": 2.389, "share_of_its_oxygens_on_Si": 0.9, "share_of_its_oxygens_on_Hf": 0.1}}, "Si_O_Si_bridges": 40, "oxygens_on_one_Si": 16, "O_O_bonds": 0}, "structure_from_the_learned_potentials": {"cell_angstrom": [10.5, 10.5, 30.0], "elements": "O Si Si Si O O O Si O O O Si Si O Si O Si Si Si O Si O O Si O O O Si Si O O O O O Si O O Si O O Si O O O O Si O O Si O O O O Si O Si O O O Si Si O O Si O O O O O O O O Hf O O Hf O O O O Hf O O Hf Hf O Hf O O O Hf O Hf O O O O O Hf O Hf O O O Hf O O Hf O O Hf Hf O O Hf O O O O Hf Hf O O O O Hf O Hf O O Hf O O O Hf O O O Hf O Hf O O Hf O Eu O O Eu Eu O O O O O Eu Eu Eu O Pr O O Pr O", "tags": "11100011111001000110111001011001110001011000001100101011000001110010000121212211121221122211111221212111221211112122221122111122221211222222112111111111111111111111", "positions_angstrom": [[2.135, 5.204, 20.768], [3.51, 4.158, 11.838], [6.387, 7.457, 9.537], [1.159, 3.825, 6.287], [6.919, 7.622, 6.303], [6.469, 1.469, 6.524], [10.012, 4.194, 10.228], [8.781, 3.639, 11.148], [4.193, 6.498, 14.839], [7.694, 0.549, 11.46], [4.092, 10.346, 11.638], [8.874, 3.632, 6.612], [10.361, 4.846, 8.788], [9.642, 10.157, 18.434], [3.841, 4.795, 6.091], [1.033, 4.197, 7.874], [7.846, 0.888, 7.202], [7.121, 1.308, 10.121], [4.701, 10.052, 10.19], [4.77, 3.497, 5.692], [7.875, 6.414, 12.235], [10.057, 0.806, 10.446], [3.529, 8.416, 13.181], [8.081, 8.376, 7.187], [1.217, 0.791, 8.524], [8.249, 4.804, 12.115], [1.856, 8.238, 7.705], [2.912, 10.175, 17.337], [0.663, 10.378, 9.729], [8.982, 2.022, 6.906], [10.392, 9.069, 9.156], [2.044, 3.562, 12.171], [5.473, 8.618, 10.211], [1.703, 6.735, 13.974], [2.26, 1.358, 7.421], [3.602, 4.779, 7.69], [3.718, 9.927, 8.914], [9.232, 0.896, 11.83], [2.317, 4.683, 5.499], [7.597, 2.87, 10.315], [3.674, 10.096, 13.172], [7.567, 8.204, 8.746], [1.594, 2.268, 6.272], [10.159, 4.002, 5.661], [4.715, 6.122, 5.769], [6.066, 3.047, 6.575], [4.545, 3.383, 12.855], [5.57, 0.923, 9.978], [0.318, 7.854, 8.18], [0.245, 6.421, 8.954], [1.604, 9.742, 10.847], [8.157, 9.908, 6.645], [6.958, 6.675, 13.519], [4.162, 3.597, 8.632], [9.391, 2.504, 12.172], [2.97, 2.564, 16.74], [7.372, 3.883, 6.051], [3.384, 2.216, 8.233], [7.768, 0.681, 8.787], [3.17, 9.232, 7.538], [5.41, 7.195, 6.779], [3.966, 3.974, 10.23], [7.113, 6.691, 10.783], [3.31, 6.798, 13.521], [5.585, 6.609, 8.294], [2.811, 0.039, 6.645], [2.16, 0.054, 13.521], [9.612, 7.793, 7.059], [8.996, 4.578, 7.935], [4.389, 8.449, 6.847], [5.712, 3.369, 8.147], [2.761, 3.199, 15.259], [4.201, 10.498, 24.073], [2.201, 3.029, 18.124], [5.674, 10.499, 22.688], [8.427, 6.998, 20.355], [2.909, 8.756, 24.445], [8.194, 6.998, 22.493], [9.422, 5.116, 19.83], [9.642, 3.487, 17.57], [8.37, 0.04, 20.375], [8.197, 3.498, 22.495], [7.284, 6.823, 18.711], [4.201, 3.499, 24.075], [6.786, 5.252, 22.979], [7.124, 8.767, 16.393], [2.904, 3.344, 20.29], [5.669, 7.0, 22.686], [0.102, 1.748, 24.496], [0.102, 8.75, 24.498], [4.961, 2.477, 14.552], [4.49, 3.897, 19.25], [8.456, 2.942, 15.918], [4.589, 2.499, 16.746], [4.213, 1.642, 20.309], [2.948, 10.5, 22.487], [5.349, 8.748, 24.501], [7.06, 8.668, 20.79], [9.453, 3.498, 24.076], [7.136, 1.543, 16.846], [1.535, 5.253, 22.974], [1.691, 1.738, 20.775], [0.57, 5.934, 16.476], [9.756, 7.302, 18.624], [1.539, 1.751, 22.972], [0.417, 7.002, 22.683], [7.124, 3.672, 18.716], [6.789, 1.749, 22.981], [7.058, 1.728, 20.832], [9.447, 1.81, 19.957], [5.848, 5.31, 18.931], [8.292, 3.49, 20.351], [5.673, 3.5, 22.689], [6.791, 3.086, 14.758], [1.538, 8.751, 22.971], [0.422, 0.0, 22.682], [0.1, 5.25, 24.498], [5.347, 5.25, 24.502], [9.569, 8.809, 20.668], [3.081, 0.06, 20.397], [9.451, 7.0, 24.075], [8.199, 10.493, 22.495], [4.315, 10.378, 18.126], [7.049, 5.254, 20.861], [2.041, 7.352, 18.689], [8.11, 10.36, 17.007], [2.946, 3.501, 22.491], [9.456, 10.497, 24.075], [8.16, 5.252, 24.449], [8.162, 1.751, 24.45], [0.469, 8.713, 19.213], [2.906, 5.255, 24.445], [4.661, 0.53, 14.103], [4.996, 6.333, 17.346], [6.787, 8.749, 22.979], [2.942, 7.009, 22.489], [0.421, 3.502, 22.683], [2.91, 1.752, 24.444], [4.198, 7.001, 24.074], [5.35, 1.749, 24.501], [3.012, 7.093, 20.426], [1.686, 8.772, 20.876], [8.16, 8.749, 24.451], [9.559, 5.509, 17.695], [4.172, 8.931, 20.407], [2.746, 6.728, 16.596], [9.367, 7.051, 12.635], [8.312, 5.443, 16.096], [5.746, 8.547, 18.957], [5.734, 1.867, 18.66], [7.068, 10.392, 18.815], [2.76, 8.869, 16.459], [4.822, 6.586, 20.01], [3.557, 5.791, 12.253], [2.352, 1.021, 16.563], [0.25, 1.679, 18.168], [6.421, 6.823, 15.588], [10.15, 5.694, 14.433], [9.908, 0.119, 13.04], [1.076, 2.175, 13.681], [1.83, 10.272, 18.65], [9.934, 3.601, 14.656], [0.781, 8.759, 12.628], [9.56, 1.175, 16.175]]}, "structure_after_r2SCAN": {"cell_angstrom": [10.5, 10.5, 30.0], "elements": "O Si Si Si O O O Si O O O Si Si O Si O Si Si Si O Si O O Si O O O Si Si O O O O O Si O O Si O O Si O O O O Si O O Si O O O O Si O Si O O O Si Si O O Si O O O O O O O O Hf O O Hf O O O O Hf O O Hf Hf O Hf O O O Hf O Hf O O O O O Hf O Hf O O O Hf O O Hf O O Hf Hf O O Hf O O O O Hf Hf O O O O Hf O Hf O O Hf O O O Hf O O O Hf O Hf O O Hf O Eu O O Eu Eu O O O O O Eu Eu Eu O Pr O O Pr O", "tags": "11100011111001000110111001011001110001011000001100101011000001110010000121212211121221122211111221212111221211112122221122111122221211222222112111111111111111111111", "positions_angstrom": [[1.983, 4.934, 20.412], [3.469, 3.949, 11.797], [6.384, 7.442, 9.504], [1.159, 3.825, 6.287], [6.919, 7.622, 6.303], [6.469, 1.469, 6.524], [10.031, 4.164, 10.212], [8.811, 3.596, 11.128], [4.156, 6.273, 14.641], [7.671, 0.54, 11.458], [4.087, 10.309, 11.604], [8.874, 3.632, 6.612], [10.361, 4.846, 8.788], [9.412, 9.86, 18.163], [3.841, 4.795, 6.091], [1.033, 4.197, 7.874], [7.846, 0.888, 7.202], [7.112, 1.307, 10.113], [4.716, 10.036, 10.168], [4.77, 3.497, 5.692], [7.924, 6.414, 12.075], [10.028, 0.78, 10.411], [3.508, 8.219, 12.973], [8.081, 8.376, 7.187], [1.217, 0.791, 8.524], [8.364, 4.797, 12.115], [1.856, 8.238, 7.705], [2.698, 9.987, 16.92], [0.664, 10.372, 9.723], [8.982, 2.022, 6.906], [10.392, 9.069, 9.156], [1.955, 3.442, 11.996], [5.5, 8.607, 10.209], [1.686, 6.558, 13.795], [2.26, 1.358, 7.421], [3.602, 4.779, 7.69], [3.718, 9.927, 8.914], [9.223, 0.842, 11.801], [2.317, 4.683, 5.499], [7.585, 2.871, 10.322], [3.696, 9.882, 13.1], [7.567, 8.204, 8.746], [1.594, 2.268, 6.272], [10.159, 4.002, 5.661], [4.715, 6.122, 5.769], [6.066, 3.047, 6.575], [4.356, 3.062, 12.902], [5.564, 0.924, 9.976], [0.318, 7.854, 8.18], [0.245, 6.421, 8.954], [1.595, 9.75, 10.853], [8.157, 9.908, 6.645], [6.981, 6.713, 13.322], [4.162, 3.597, 8.632], [9.419, 2.447, 12.121], [2.679, 2.515, 16.43], [7.372, 3.883, 6.051], [3.384, 2.216, 8.233], [7.768, 0.681, 8.787], [3.17, 9.232, 7.538], [5.41, 7.195, 6.779], [4.022, 3.848, 10.237], [7.133, 6.572, 10.648], [3.291, 6.617, 13.333], [5.585, 6.609, 8.294], [2.811, 0.039, 6.645], [2.223, -0.095, 13.513], [9.612, 7.793, 7.059], [8.996, 4.578, 7.935], [4.389, 8.449, 6.847], [5.712, 3.369, 8.147], [2.05, 3.396, 15.243], [4.029, 10.198, 23.697], [2.078, 2.799, 17.95], [5.501, 10.2, 22.312], [8.305, 6.742, 20.032], [2.736, 8.456, 24.069], [8.021, 6.698, 22.117], [9.232, 4.829, 19.612], [9.499, 3.289, 17.376], [8.183, -0.267, 20.017], [8.024, 3.199, 22.119], [7.313, 6.341, 18.257], [4.029, 3.199, 23.699], [6.613, 4.952, 22.603], [6.969, 8.495, 16.216], [2.742, 3.071, 19.952], [5.496, 6.7, 22.31], [-0.07, 1.448, 24.12], [-0.071, 8.45, 24.122], [5.22, 2.08, 14.397], [4.344, 3.626, 18.939], [8.393, 2.743, 15.665], [4.326, 2.473, 16.275], [4.012, 1.348, 19.975], [2.776, 10.2, 22.111], [5.177, 8.448, 24.125], [6.904, 8.346, 20.354], [9.281, 3.199, 23.7], [6.809, 1.273, 16.305], [1.362, 4.953, 22.598], [1.502, 1.457, 20.415], [0.211, 5.835, 16.214], [9.679, 6.98, 18.458], [1.366, 1.451, 22.596], [0.245, 6.702, 22.307], [6.984, 3.394, 18.331], [6.616, 1.449, 22.605], [6.848, 1.452, 20.469], [9.243, 1.503, 19.718], [5.693, 5.035, 18.69], [8.113, 3.189, 19.998], [5.501, 3.2, 22.312], [6.93, 2.891, 14.249], [1.365, 8.452, 22.595], [0.25, -0.299, 22.306], [-0.073, 4.95, 24.122], [5.174, 4.95, 24.125], [9.409, 8.549, 20.378], [2.885, -0.22, 20.042], [9.279, 6.7, 23.699], [8.027, 10.193, 22.119], [4.14, 10.154, 17.645], [6.839, 4.939, 20.505], [1.891, 7.13, 18.352], [7.878, 10.17, 16.696], [2.774, 3.202, 22.115], [9.284, 10.197, 23.698], [7.987, 4.952, 24.073], [7.99, 1.452, 24.074], [0.303, 8.469, 18.896], [2.734, 4.955, 24.069], [4.792, 0.151, 14.065], [4.85, 6.191, 17.184], [6.614, 8.45, 22.602], [2.769, 6.709, 22.113], [0.248, 3.202, 22.307], [2.737, 1.452, 24.068], [4.026, 6.701, 23.698], [5.177, 1.449, 24.125], [2.863, 6.823, 20.056], [1.526, 8.5, 20.526], [7.987, 8.449, 24.075], [9.219, 5.276, 17.464], [3.975, 8.672, 19.95], [2.478, 6.452, 16.259], [9.408, 7.075, 12.421], [8.127, 5.015, 15.763], [5.546, 8.232, 18.448], [5.5, 1.618, 18.297], [6.872, 10.2, 18.456], [2.448, 8.682, 16.055], [4.701, 6.332, 19.758], [3.585, 5.574, 12.131], [2.194, 0.91, 16.224], [0.107, 1.434, 17.961], [6.323, 6.52, 15.366], [10.057, 5.398, 14.133], [9.92, 0.047, 12.992], [1.109, 2.022, 13.526], [1.666, 10.025, 18.28], [9.864, 3.275, 14.506], [0.78, 8.681, 12.605], [9.372, 0.946, 16.042]]}, "notes_on_the_results": {"known_limit": "Where our DFT code holds a lanthanide's 4f shell in the core, it uses pslibrary's PAW files with an added f projector. That projector was set by agreement with VASP, so a repeat in VASP isn't wholly independent. "}, "run_times": ["melt and quench of 2 cells with the learned potential PET-MAD, 64 runs (164 atoms): 2,054 to 5,279 s each on 4 vCPUs (AMD EPYC, Intel Xeon).", "r²SCAN relaxation in VASP, 128 runs (164 atoms): 1,186 to 5,922 s each on 16 vCPUs (AMD EPYC, Intel Xeon).", "HSE06 single point in VASP, 4 runs (164 atoms): 1,214 to 2,394 s each on 16 vCPUs (AMD EPYC)."]}